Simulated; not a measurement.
{"step": "Si–N + HF → Si–F + H–N", "site": "one of the stack's own Si–N bonds", "place": "0.3 Å into the amorphous SiO₂ from interface 1, the Si face, (0001), of 4H-SiC under nitrided SiO₂", "stack": "nitrided SiO₂ on the polar faces of 4H-SiC", "series": ["the reactions of one bond (at Si171–N189, one of the stack's own Si–N bonds) in a stack of nitrided SiO₂ on the polar faces of 4H-SiC, by the reagent", "the step X–Y + HF → X–F + H–Y (X and Y are the bond's own atoms), at the bonds of one interface in a stack of nitrided SiO₂ on the polar faces of 4H-SiC, at interface 1, the Si face, (0001), of 4H-SiC under nitrided SiO₂"], "model": "The clean cell has 283 atoms and is 11.1 × 11.1 Å in the plane. It repeats 15 Å of 4H-SiC and 12 Å of amorphous SiO₂, with no vacuum. In the plane the 4H-SiC has r²SCAN's lattice constant (a = 3.078 Å). The film is one small, fully bonded network of about 2.3 g/cm³, which stands in for the glass. It has five N atoms near interface 1, but its band edges and permittivity are taken as the pure oxide's. Interface 1 has six Si–O and five Si–N bonds to the film, with one C adatom on three Si. Interface 2 has three C–Si and three C–O bonds to the film, with eight threefold N atoms in place of C. The cell is one of 48 networks that were annealed by switching bonds under a model of springs, with three H atoms on chosen sorts of site. The learned potential PET-MAD relaxed the lowest, and r²SCAN chose among eight for a low energy, a clean gap, a small field in the channel and a usual density. The cell was aged until 47 anneals and pushes with PET-MAD proposed nothing that r²SCAN put 0.01 eV lower. r²SCAN then relaxed its atoms and its period. A real interface has many local structures, and this is only one.", "method": "Plane-wave PAW DFT in our DFT code, with waves that fade out about a cutoff of 510 eV and end at 561, the one k-point (¼, ¼, ¼) and 0.01 eV of Gaussian smearing. A model of springs sketched routes for this step, with its possible partners and the sides from which they meet. A learned potential followed those, and proposed 2 routes. The meta-GGA r²SCAN took a single point at each one's top, and relaxed the ends of each, with all atoms free in a fixed lattice. It ran a climbing-image nudged elastic band of five inner images on 2 of them, and the one with about the lowest top is given, with a preference for the named bonds and for low ends. The screened hybrid HSE06 then relaxed that route's ends and band again. The values in the double range-separated hybrid HISS are single points on HSE06's structures. The values in r²SCAN+rVV10 and the GGA RPBE are single points on r²SCAN's structures. The periodic images of each stage's fitted dipole are removed by this study's own model of layered dielectrics. Every functional's start, top and end were solved with a search for lower electronic states. This is one step at one site of one model, and another mechanism can be lower. The energies have no vibrations, tunnelling or temperature.", "known_errors": "Against 10 measured activation energies of H₂'s reaction with dangling bonds and of the H's loss, with zero-point terms, HSE06 was 0.35 eV off on average (16% of their size). That missed our marks, but beat predicting no change between like cases. The others' mean misses were: HISS 0.36 eV (17%), r²SCAN 0.39 eV (18%). At the Si and Ge of a channel, its barriers counted from H₂ in the gas were on average 0.33 eV too low (21%), and its energies to free an H atom 0.48 eV too high (18%). Some of the measured barriers count from H₂ dissolved in the oxide, which could move that first error by 0.1 eV (6%) either way. Those are all in Si, SiGe, SiC or SiO₂, and no other material's, passivant's or step's energy was checked. In 162 cases drawn at random, a wider search from another seed found a top over 0.1 eV lower in r²SCAN for 11, by up to 1.05 eV (65% of its barrier). In 124 cases, VASP's r²SCAN barrier on the same structures differed by 0.01 eV on average (0.9%).", "notes": ["In HSE06 and r²SCAN the program warned that an end may lie above its minimum, which would make the barrier from it too low.", "In HSE06 the path passes a well of at least 0.81 eV, so it is more than one step, and only one of its tops was climbed.", "In HSE06 the path dips at least 0.81 eV under its start on that side of the top, so the barrier from that dip is higher.", "In r²SCAN the path passes a well of at least 0.93 eV, so it is more than one step, and only one of its tops was climbed.", "In r²SCAN the path dips at least 0.93 eV under its start on that side of the top, so the barrier from that dip is higher."], "conventions": "The reaction energy is the end's less the start's. Each is this route's own local minimum, with the reactants or the products side by side, and their lowest form can lie well under it. Atoms keep their numbers in the clean stack, but for added ones and the site's own H, which follow those, and z runs across the layers. Each near atom is given in one periodic image, so a bond may cross the cell's edge. An IAO charge is an atom's charge in our DFT code's intrinsic atomic orbitals.", "bonds_in_HSE06": {"broken": ["Si171–N189", "F284–H285"], "formed": ["Si171–F284", "N189–H285"]}, "barrier_eV": {"HSE06": 1.3, "HISS": 1.4, "r²SCAN": 1.22, "r²SCAN+rVV10": 1.21, "RPBE": 1.07}, "reverse_barrier_eV": {"HSE06": 0.84, "HISS": 0.97, "r²SCAN": 0.82, "r²SCAN+rVV10": 0.8, "RPBE": 0.63}, "reaction_energy_eV": {"HSE06": 0.47, "HISS": 0.42, "r²SCAN": 0.4, "r²SCAN+rVV10": 0.41, "RPBE": 0.44}, "eV over the neutral site alone and HF in the gas": {"start": {"HSE06": 0.64, "HISS": 0.54, "r²SCAN": 0.46, "r²SCAN+rVV10": 0.29, "RPBE": 1.24}, "top": {"HSE06": 1.94, "HISS": 1.93, "r²SCAN": 1.68, "r²SCAN+rVV10": 1.5, "RPBE": 2.31}, "end": {"HSE06": 1.1, "HISS": 0.96, "r²SCAN": 0.86, "r²SCAN+rVV10": 0.7, "RPBE": 1.68}}, "agreement_of_the_functionals": {"spread_of_the_barrier": "0.33 eV, or 25% of HSE06's barrier", "all_give_the_reaction_energy_one_sign": true}, "paths": {"HSE06": {"distance_along_it_angstrom": [0.0, 0.73, 2.11, 3.87, 5.5, 6.52, 7.6], "uncorrected_energy_eV": [0.0, 0.0, -0.81, -0.23, 1.31, 0.79, 0.47], "lengths_angstrom": {"Si171–N189": [1.77, 1.82, 1.97, 2.02, 2.34, 3.18, 3.62], "Si171–F284": [3.4, 3.32, 3.39, 2.96, 1.76, 1.63, 1.58], "N189–H285": [1.97, 1.57, 1.03, 1.03, 1.02, 1.01, 1.01], "F284–H285": [0.96, 0.98, 2.06, 2.13, 2.18, 2.15, 2.3]}}, "r²SCAN": {"distance_along_it_angstrom": [0.0, 0.62, 2.1, 2.68, 4.12, 5.67, 7.65], "uncorrected_energy_eV": [0.0, 0.0, -0.9, -0.93, -0.25, 1.23, 0.4], "lengths_angstrom": {"Si171–N189": [1.77, 1.81, 1.97, 1.98, 2.04, 2.35, 3.63], "Si171–F284": [3.39, 3.35, 3.41, 3.43, 2.93, 1.78, 1.59], "N189–H285": [2.0, 1.58, 1.03, 1.03, 1.03, 1.02, 1.01], "F284–H285": [0.96, 0.98, 2.11, 2.3, 2.13, 2.17, 2.3]}}}, "hydrogen's_vibrations_in_r²SCAN": {"moving_atoms_with_all_others_held": ["H285"], "harmonic_modes_per_cm": {"start": [628, 794, 3188], "top": [928, 1153, 3288], "end": [677, 1099, 3425]}, "note": "The top's unstable mode needs atoms that are held here, so it isn't among these, and the top's zero-point term keeps a mode too many.", "zero_point_energy_to_add_eV": {"barrier": {"H": 0.047, "D": 0.033}, "reverse_barrier": {"H": 0.01, "D": 0.007}, "reaction_energy": {"H": 0.037, "D": 0.026}}}, "rates": {"about": "Estimates as (kT/h) exp(−barrier/kT), with any zero-point term above, and with no entropy or tunnelling. They are for atoms that already lie as at that end, so the supply of a reactant isn't in them. A barrier under 0.15 eV has none, nor has a path with no top between its ends, or an end that is held or that lies over a dip. The isotope ratio is from the harmonic partition functions of the modes above. An error of 0.1 eV is a factor of 18 at 125 °C, and of 6 at 400 °C.", "reverse at 125 °C": {"log10_per_second": {"HSE06": 2.2, "HISS": 0.5, "r²SCAN": 2.4, "r²SCAN+rVV10": 2.7, "RPBE": 4.8}, "spread_in_decades": 4.3, "rate_over_that_with_D_for_every_moving_H": 1.0}, "reverse at 400 °C": {"log10_per_second": {"HSE06": 6.8, "HISS": 5.8, "r²SCAN": 6.9, "r²SCAN+rVV10": 7.1, "RPBE": 8.4}, "spread_in_decades": 2.6, "rate_over_that_with_D_for_every_moving_H": 1.0}}, "electrons_in_HSE06": {"gap of 4H-SiC, eV": 3.13, "start": {"iao_charges": {"F284": -0.41, "H285": 0.46, "Si171": 1.15, "N189": -1.13}}, "top": {"iao_charges": {"F284": -0.56, "H285": 0.32, "Si171": 1.22, "N189": -0.99}}, "end": {"iao_charges": {"F284": -0.53, "H285": 0.31, "Si171": 1.31, "N189": -1.03}}}, "ends_in_HSE06": {"start": [{"atom": "F284", "bonds_angstrom": {"H285": 0.956}}, {"atom": "H285", "bonds_angstrom": {"F284": 0.956}}, {"atom": "Si171", "bonds_angstrom": {"N189": 1.773, "C153": 1.88, "C155": 1.887, "C156": 1.917}, "bond_angles_degrees": [106.3, 107.0, 108.2, 110.5, 110.6, 114.2]}, {"atom": "N189", "bonds_angstrom": {"Si195": 1.747, "Si171": 1.773, "Si211": 1.79}, "bond_angles_degrees": [107.4, 110.3, 133.4]}], "end": [{"atom": "F284", "bonds_angstrom": {"Si171": 1.584}}, {"atom": "H285", "bonds_angstrom": {"N189": 1.01}}, {"atom": "Si171", "bonds_angstrom": {"F284": 1.584, "C153": 1.839, "C155": 1.848, "C156": 1.866}, "bond_angles_degrees": [95.1, 98.6, 114.4, 114.9, 115.5, 115.6]}, {"atom": "N189", "bonds_angstrom": {"H285": 1.01, "Si211": 1.724, "Si195": 1.738}, "bond_angles_degrees": [113.5, 115.7, 120.4]}]}, "near_atoms_in_HSE06_angstrom": {"start": {"H285": [-0.14, -1.36, -0.03], "N189": [-1.18, 0.24, -0.51], "O241": [1.61, -1.08, -0.61], "F284": [-0.75, -1.96, 0.39], "Si195": [-0.73, 1.87, -0.06], "Si211": [-2.14, -0.44, 0.84], "Si171": [-1.28, 0.09, -2.27], "O255": [0.63, 2.35, -0.8], "Si173": [1.68, -0.73, -2.27], "O234": [-1.69, -0.93, 2.35], "Si204": [2.26, -2.22, 0.42], "O238": [-0.29, 1.88, 1.47], "C155": [-0.05, -1.18, -2.9], "O254": [1.3, -2.76, 1.62], "O278": [-2.78, 1.01, 1.34], "C156": [-0.89, 1.82, -2.99], "O282": [-3.49, -1.23, 0.33], "N185": [-2.13, 2.82, -0.54], "Si168": [-0.67, -2.97, -2.47], "Si190": [-0.35, 2.24, 3.03], "Si205": [-3.45, 2.1, 0.35], "C153": [-2.98, -0.43, -2.9], "H182": [-2.24, -3.51, -0.13], "C181": [-2.19, -3.46, -1.21], "Si178": [-3.24, -2.31, -2.46], "Si140": [-0.01, -1.14, -4.85], "Si141": [-0.87, 1.82, -4.86], "Si138": [-2.97, -0.4, -4.85]}, "top, those over 0.1 Å from the start": {"H285": [0.0, 0.0, 0.0], "N189": [-0.89, 0.5, -0.01], "F284": [-1.37, -1.36, -1.02], "Si195": [-0.71, 2.22, 0.09], "Si211": [-2.15, -0.25, 0.98], "Si171": [-1.25, -0.09, -2.24], "O255": [0.65, 2.49, -0.75], "O238": [-0.48, 2.7, 1.59], "C155": [0.03, -1.24, -2.99], "O254": [1.12, -2.72, 1.53], "O278": [-2.84, 1.15, 1.43], "C156": [-0.88, 1.74, -2.92], "O282": [-3.43, -1.12, 0.43], "Si190": [-0.33, 2.46, 3.17], "H182": [-2.23, -3.67, -0.1], "C181": [-2.2, -3.62, -1.19]}, "end, those over 0.1 Å from the start": {"H285": [0.21, -0.16, 0.5], "N189": [-0.54, 0.39, 0.89], "F284": [-1.45, -0.31, -1.09], "Si195": [-0.62, 2.0, 0.26], "Si211": [-2.06, -0.34, 1.25], "Si171": [-1.29, 0.02, -2.63], "O255": [0.65, 2.24, -0.74], "O234": [-1.84, -1.1, 2.66], "O238": [-0.56, 2.88, 1.6], "C155": [0.02, -1.23, -3.05], "O254": [1.13, -2.74, 1.52], "O278": [-2.86, 1.05, 1.5], "O282": [-3.28, -1.19, 0.47], "N185": [-2.07, 2.59, -0.57], "Si190": [-0.33, 2.43, 3.14], "C153": [-3.01, -0.46, -3.08], "H182": [-2.14, -3.38, -0.13], "C181": [-2.11, -3.39, -1.22], "Si140": [0.03, -1.19, -4.94], "Si138": [-2.99, -0.44, -4.96]}}, "other_routes_in_r²SCAN": ["Its top lies 0.49 eV under the given one's, and in it Si168–C181 also breaks, Si171–N189 doesn't change as named, Si168–F284 also forms and Si171–F284 doesn't change as named."], "run_times": ["r²SCAN relaxation in our DFT code (283 atoms): 42 s on 16 vCPUs (AMD EPYC).", "r²SCAN single point with a search for lower states in our DFT code, 4 runs (283 to 285 atoms): 96 to 365 s each on 16 vCPUs (AMD EPYC, Intel Xeon).", "sketches of the reaction's routes from a model of springs: 6 s on 2 vCPUs (AMD EPYC).", "searches for saddles and their ends with a learned potential, and not DFT (285 atoms): 59 s on one shared H100.", "r²SCAN single point in our DFT code, 2 runs (285 atoms): 58 to 89 s each on 16 vCPUs (AMD EPYC 9755, Intel Xeon 6975P-C).", "r²SCAN relaxation of a reaction's end in our DFT code, 6 runs (285 atoms): 83 to 256 s each on 16 vCPUs (AMD EPYC, Intel Xeon).", "r²SCAN elastic band in our DFT code, 2 runs (285 atoms): 878 to 1,775 s each on 16 vCPUs (AMD EPYC 9755, Intel Xeon).", "HSE06 relaxation in our DFT code (283 atoms): 272 s on 16 vCPUs (AMD EPYC).", "HSE06 single point with a search for lower states in our DFT code (283 atoms): 34 s on one H100.", "HSE06 relaxation of a reaction's end in our DFT code, 2 runs (285 atoms): 533 to 535 s each on 16 vCPUs (Intel Xeon).", "HSE06 elastic band in our DFT code (285 atoms): 5,048 s on 32 vCPUs (Intel Xeon).", "HSE06 single point with a search for lower states in our DFT code, 3 runs (285 atoms): 584 to 1,076 s each on 32 vCPUs (AMD EPYC, Intel Xeon).", "HISS single point with a search for lower states in our DFT code, 3 runs (285 atoms): 484 to 712 s each on 32 vCPUs (AMD EPYC, Intel Xeon).", "HISS single point with a search for lower states in our DFT code (283 atoms): 56 s on one H200.", "RPBE single point with a search for lower states in our DFT code, 4 runs (283 to 285 atoms): 116 to 133 s each on 16 vCPUs (AMD EPYC, Intel Xeon).", "r²SCAN+rVV10 single point with a search for lower states in our DFT code, 4 runs (283 to 285 atoms): 123 to 258 s each on 16 vCPUs (AMD EPYC, AMD EPYC 9755, Intel Xeon).", "r²SCAN displacements of hydrogen in our DFT code, 3 runs (285 atoms): 156 to 279 s each on 16 vCPUs (AMD EPYC 9755, AMD EPYC 9R45, Intel Xeon)."]}